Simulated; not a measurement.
{"formula": "Sn2GeF6", "space_group": "P-1", "property": "dielectric response", "method": {"name": "r²SCAN perturbation theory, at 0 K", "program": "dft", "known_error": "In our tests against measurements, in r²SCAN, electronic permittivities of main-group and closed-shell compounds were typically 4% too high (65 crystals), and static ones under 20 were 4% off (85, mostly measured at room temperature)."}, "notes": ["The indices and the reflectance, at normal incidence, hold well below the gap and above the vibrations, and the polarisability is by Clausius and Mossotti's relation. A single permittivity is a mean over directions, and the single index and the reflectance follow from the mean electronic permittivity. The principal indices are listed lowest first, and the birefringence is their spread.", "Tensors have x along a and y in the plane of a and b, and a Born tensor is that of the atom at its site's listed position, with a row for each direction of the field. An element's sites are numbered in the structure's order.", "The listed frequencies are harmonic, at Γ and transverse, with each degenerate set given once. Stability away from Γ wasn't calculated.", "The values leave out spin–orbit coupling.", "The remaining notes are on the crystal's structure and ground state.", "The gap of a halide in r²SCAN is typically 25 to 35% too narrow, by our tests."], "values": {"static_permittivity": 15.4, "electronic_permittivity": 3.13, "ionic_permittivity": 12.2, "refractive_index": 1.77, "principal_refractive_indices": [1.756, 1.768, 1.783], "birefringence": 0.027, "reflectance_below_the_gap": 0.077, "electronic_polarisability_Å3_per_formula_unit": 15.8, "static_permittivity_tensor": [[13.6, 2.0, -1.1], [2.0, 11.8, -0.2], [-1.1, -0.2, 20.7]], "electronic_permittivity_tensor": [[3.14, 0.02, -0.03], [0.02, 3.1, 0], [-0.03, 0, 3.15]], "born_charges_e": [{"site": "Sn1", "mean": 3.05, "tensor": [[3.13, 0.43, -0.33], [0.23, 3.15, -0.09], [-0.16, -0.3, 2.86]]}, {"site": "Sn2", "mean": 3.01, "tensor": [[2.88, -0.01, 0.1], [0.2, 2.86, -0.01], [0.15, -0.05, 3.29]]}, {"site": "Ge", "mean": 2.56, "tensor": [[2.71, -0.26, 0.12], [-0.02, 2.52, -0.02], [0, 0.11, 2.45]]}, {"site": "F1", "mean": -1.46, "tensor": [[-2.41, -0.33, -0.1], [-0.6, -1.39, -0.02], [-0.13, -0.02, -0.57]]}, {"site": "F2", "mean": -1.43, "tensor": [[-1.2, -0.07, 0.08], [0.01, -0.62, 0], [-0.1, 0.29, -2.46]]}, {"site": "F3", "mean": -1.47, "tensor": [[-0.62, 0.02, -0.01], [0.21, -3.27, 0.09], [-0.02, 0.02, -0.53]]}, {"site": "F4", "mean": -1.4, "tensor": [[-1.21, -0.44, -0.46], [-0.64, -1.03, -0.28], [-0.83, -0.27, -1.95]]}, {"site": "F5", "mean": -1.41, "tensor": [[-0.89, -0.23, 0.45], [-0.37, -0.75, 0.4], [0.85, 0.33, -2.6]]}, {"site": "F6", "mean": -1.45, "tensor": [[-2.38, 0.9, 0.13], [0.97, -1.48, -0.07], [0.24, -0.12, -0.5]]}], "infrared_active_frequencies_cm-1": [43, 55, 77, 81, 86, 102, 109, 130, 133, 141, 166, 169, 173, 190, 218, 224, 253, 292, 350, 360, 399, 430, 447, 503], "permittivity_that_each_adds": [0.22, 1.26, 1.56, 0.82, 2.18, 1.78, 0.3, 0.08, 0.05, 0.98, 0.08, 0.04, 0.61, 0.3, 0.3, 0.06, 0.05, 0.1, 0.23, 0.5, 0.27, 0.09, 0.23, 0.15], "other_optical_frequencies_cm-1": [40, 46, 49, 58, 69, 85, 90, 111, 114, 117, 126, 136, 151, 175, 179, 192, 211, 218, 247, 265, 284, 354, 373, 401, 412, 450, 509], "highest_polar_longitudinal_frequency_cm-1": 555}, "structure": {"cell": {"a": 6.992, "b": 7.176, "c": 7.226, "alpha": 86.64, "beta": 85.49, "gamma": 62.11}, "sites": [["Sn", "2i", 0.0809, 0.0355, 0.2592], ["Sn", "2i", 0.4148, 0.3654, 0.2692], ["Ge", "2i", 0.2606, 0.2751, 0.8008], ["F", "2i", 0.1266, 0.3499, 0.2736], ["F", "2i", 0.1751, 1.0119, 0.5245], ["F", "2i", 0.2286, 0.6901, 0.2856], ["F", "2i", 0.3252, 0.442, 0.9493], ["F", "2i", 0.3317, 0.3984, 0.5909], ["F", "2i", 0.4404, 0.9372, 0.1949]], "relaxed_in": "r²SCAN", "starting_structure": "a calculated one from the Alexandria database"}, "ground_state": {"method": "r²SCAN", "program": "dft", "energy_above_hull_meV_per_atom": 34, "magnetic_order": "none"}, "notes_on_the_results": {"notes": ["Of the 12.2 that the ions add to the mean permittivity, 2.18 comes from the vibration at 86 cm⁻¹ (kinetic energy 73% F and 24% Sn), 1.78 from that at 102 cm⁻¹ (46% F, 30% Sn and 24% Ge) and 1.56 from that at 77 cm⁻¹ (48% F and 45% Sn). The lowest vibration that adds 0.1 or more is at 43 cm⁻¹ (53% Sn and 46% F), and adds 0.22. The polar vibrations' mean frequency, weighted by what each adds and taken over inverse squares, is 89 cm⁻¹.", "The lowest optical vibration's kinetic energy is 68% Sn and 23% F, and the highest one's 82% F and 17% Ge.", "The structure's symmetry forbids piezoelectricity."]}, "run_times": {"this_property": ["r²SCAN DFPT Γ-point phonons, permittivity and Born charges with their ground state (18 atoms, 36 k-points, further k-points of its own for the field's response): 30 s on 16 vCPUs (AMD EPYC)."]}}